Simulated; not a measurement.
{"material": "monolayer MoSe₂ on Re(0001)", "family": "contacts to monolayer semiconductors", "design": {"channel": "MoSe2", "contact": "Re", "face": null}, "system": "monolayer MoSe₂ on Re(0001)", "channel": "MoSe₂", "contact": "Re", "contact_structure": "hcp", "contact_face": "(0001)", "method": "One unstrained sheet on a slab of the contact, relaxed in r²SCAN+rVV10 by our DFT code, with 0.1 eV of Gaussian smearing, from a structure that the learned potential PET-MAD had chosen and relaxed. The free sheet's HSE06 band edges, with spin–orbit shifts from r²SCAN in VASP, are placed by the electrostatic potential at the sheet's innermost atoms. The values are the cells' weighted mean.", "check_against_measurements": {"summary": "Against published spectra of 18 monolayers on clean conductors (such as those of Bruix et al.), hole barriers were 0.20 eV off (root mean square, and 0.64 at worst), and the change from one channel to another 0.13 eV off, while three monolayer transistors' electron barriers (Xing et al. and Liu et al.) were 0.16 to 0.63 eV under the calculated ones. The change from one contact to another is much less sure: in those spectra it was 0.23 eV off, no better than predicting no change (0.20), and in devices, mostly of thicker flakes that were calculated as one sheet, it was 0.34 eV off against 0.42, a gain that rests on one laboratory's series, with only 5 of 14 large calculated changes measured at half their size or more. One more measured contact gave no result, as its relaxation didn't settle. A later comparison, with one spectrum each of MoSSe, WSSe, PtTe₂, phosphorene, arsenene and PbI₂ (such as that of Sakano et al.), was worse: their hole barriers were 0.38 eV off (0.73 for phosphorene), and a change of channel 0.41 eV, against 0.73 for predicting none. Beyond those, only the dichalcogenides of Mo and W, PtSe₂, InSe and GaSe were compared. The other properties, the metallic compounds and most of the other contacts weren't.", "properties": {"electron barrier": {"bar": "missed, with an error of 0.23 eV in a change of contact in spectra, against 0.20 for predicting no change, though it met the bar in devices and, over all the spectra, for a change of channel", "least_change_taken_as_resolved": "0.45 eV"}, "hole barrier": {"bar": "missed, with an error of 0.23 eV in a change of contact in spectra, against 0.20 for predicting no change, though it met the bar in devices and, over all the spectra, for a change of channel", "least_change_taken_as_resolved": "0.45 eV"}}, "failed": {"a barrier's change between two contacts, against spectra": "an error in a change of 0.23 eV, against a bar of 0.40 and 0.20 for predicting no change, though it beat that against devices"}}, "limits": "This is an ideal, clean and static contact to an undoped sheet, unlike a metal that is evaporated straight onto one. The free sheet's edges are moved rigidly, which leaves out the contact's screening of the gap and the mixing of their states. Barriers read from transistors can be far lower. Only Fe, Co and Ni have spin, and no charge density wave is looked for. The sheet can shift one thin slab's work function by up to about 0.3 eV.", "caution": "Some of these results are doubtful; see the notes after them.", "definitions": "The electron barrier is the sheet's conduction edge less the Fermi level, and the hole barrier the Fermi level less its valence edge. The spacing is between the two facing planes of atoms. The work of separation parts the two without letting either relax.", "free_sheet": {"lattice_A": [3.304, 3.304], "ionisation_energy_eV": 5.622, "electron_affinity_eV": 3.817}, "values": {"electron_barrier_eV": 0.675, "hole_barrier_eV": 1.13, "work_function_of_slab_underside_eV": 5.059, "vacuum_level_change_on_adding_sheet_eV": -0.628, "rigid_work_of_separation_J_per_m2": 1.367, "spacing_between_outer_planes_A": 2.519}, "cells": [{"contact_thickness": "4 planes", "contact_strains": [-0.001, -0.001], "area_A2": 85.07, "weight": 0.5, "values": {"electron_barrier_eV": 0.661, "hole_barrier_eV": 1.144, "work_function_of_slab_underside_eV": 5.078, "vacuum_level_change_on_adding_sheet_eV": -0.663, "rigid_work_of_separation_J_per_m2": 1.378, "spacing_between_outer_planes_A": 2.515}, "largest_force_eV_per_A": 0.013, "structure_from_learned_potential": {"cell_A": [[9.911, 0.0, 0.0], [-4.955, 8.583, 0.0], [0.0, 0.0, 26.476]], "symbols": ["Mo", "Se", "Se", "Mo", "Se", "Se", "Mo", "Se", "Se", "Mo", "Se", "Se", "Mo", "Se", "Se", "Mo", "Se", "Se", "Mo", "Se", "Se", "Mo", "Se", "Se", "Mo", "Se", "Se", "Re", "Re", "Re", "Re", "Re", "Re", "Re", "Re", "Re", "Re", "Re", "Re", "Re", "Re", "Re", "Re", "Re", "Re", "Re", "Re", "Re", "Re", "Re", "Re", "Re", "Re", "Re", "Re", "Re", "Re", "Re", "Re", "Re", "Re", "Re", "Re", "Re", "Re", "Re", "Re", "Re", "Re", "Re", "Re", "Re", "Re", "Re", "Re", "Re", "Re", "Re", "Re"], "positions_A": [[5.449, 8.435, 17.698], [5.509, 10.329, 19.392], [5.495, 10.432, 16.076], [3.839, 11.304, 17.789], [3.808, 13.194, 19.476], [3.809, 13.197, 16.141], [2.152, 14.112, 17.791], [2.109, 16.063, 19.397], [2.123, 15.983, 16.072], [8.712, 8.432, 17.744], [8.763, 10.332, 19.392], [8.765, 10.332, 15.969], [7.146, 11.328, 17.741], [7.143, 13.229, 19.395], [7.07, 13.261, 16.071], [5.431, 14.168, 17.79], [5.439, 16.099, 19.395], [5.36, 16.036, 16.079], [12.065, 8.412, 17.697], [12.083, 10.289, 19.394], [12.146, 10.341, 16.07], [10.432, 11.238, 17.742], [10.387, 13.153, 19.395], [10.483, 13.118, 16.078], [8.778, 14.154, 17.698], [8.764, 16.056, 19.34], [8.766, 16.057, 15.895], [-0.019, 0.008, 13.519], [2.681, 0.669, 13.522], [0.714, 2.588, 13.575], [-1.145, 4.619, 13.605], [-3.008, 6.668, 13.57], [5.318, 1.324, 13.522], [3.432, 3.282, 13.521], [1.561, 5.21, 13.57], [-0.314, 7.243, 13.576], [7.925, 1.978, 13.569], [6.079, 4.026, 13.577], [4.21, 5.95, 13.518], [2.285, 7.899, 13.517], [-0.381, 1.541, 11.425], [2.287, 2.201, 11.425], [0.381, 4.182, 11.425], [-1.525, 6.162, 11.425], [-3.431, 8.143, 11.425], [4.956, 2.861, 11.425], [3.05, 4.842, 11.425], [1.144, 6.822, 11.425], [4.193, 0.22, 11.425], [7.624, 3.521, 11.425], [5.718, 5.502, 11.425], [3.812, 7.483, 11.425], [6.862, 0.88, 11.425], [0.0, 0.0, 9.12], [2.668, 0.66, 9.12], [0.762, 2.641, 9.12], [-1.144, 4.622, 9.12], [-3.05, 6.602, 9.12], [5.337, 1.32, 9.12], [3.431, 3.301, 9.12], [1.525, 5.282, 9.12], [-0.381, 7.263, 9.12], [8.005, 1.981, 9.12], [6.099, 3.962, 9.12], [4.193, 5.942, 9.12], [2.287, 7.923, 9.12], [-0.381, 1.541, 7.0], [2.287, 2.201, 7.0], [0.381, 4.182, 7.0], [-1.525, 6.162, 7.0], [-3.431, 8.143, 7.0], [4.956, 2.861, 7.0], [3.05, 4.842, 7.0], [1.144, 6.822, 7.0], [4.193, 0.22, 7.0], [7.624, 3.521, 7.0], [5.718, 5.502, 7.0], [3.812, 7.483, 7.0], [6.862, 0.88, 7.0]]}, "structure_after_dft": {"cell_A": [[9.911, 0.0, 0.0], [-4.955, 8.583, 0.0], [0.0, 0.0, 26.476]], "symbols": ["Mo", "Se", "Se", "Mo", "Se", "Se", "Mo", "Se", "Se", "Mo", "Se", "Se", "Mo", "Se", "Se", "Mo", "Se", "Se", "Mo", "Se", "Se", "Mo", "Se", "Se", "Mo", "Se", "Se", "Re", "Re", "Re", "Re", "Re", "Re", "Re", "Re", "Re", "Re", "Re", "Re", "Re", "Re", "Re", "Re", "Re", "Re", "Re", "Re", "Re", "Re", "Re", "Re", "Re", "Re", "Re", "Re", "Re", "Re", "Re", "Re", "Re", "Re", "Re", "Re", "Re", "Re", "Re", "Re", "Re", "Re", "Re", "Re", "Re", "Re", "Re", "Re", "Re", "Re", "Re", "Re"], "positions_A": [[5.457, 8.448, 17.67], [5.509, 10.331, 19.377], [5.494, 10.446, 16.052], [3.842, 11.311, 17.78], [3.809, 13.197, 19.46], [3.809, 13.198, 16.12], [2.158, 14.111, 17.781], [2.114, 16.07, 19.374], [2.134, 15.975, 16.055], [8.72, 8.44, 17.728], [8.764, 10.336, 19.384], [8.763, 10.335, 15.963], [7.144, 11.322, 17.727], [7.144, 13.228, 19.375], [7.054, 13.259, 16.054], [5.426, 14.17, 17.78], [5.441, 16.103, 19.378], [5.349, 16.033, 16.054], [12.052, 8.416, 17.67], [12.079, 10.293, 19.373], [12.151, 10.358, 16.053], [10.428, 11.246, 17.727], [10.387, 13.156, 19.378], [10.494, 13.114, 16.054], [8.783, 14.143, 17.672], [8.764, 16.058, 19.307], [8.764, 16.056, 15.954], [-0.033, 0.006, 13.498], [2.678, 0.68, 13.501], [0.714, 2.594, 13.542], [-1.144, 4.621, 13.556], [-3.014, 6.674, 13.546], [5.315, 1.318, 13.501], [3.443, 3.285, 13.501], [1.569, 5.215, 13.546], [-0.316, 7.244, 13.543], [7.925, 1.975, 13.546], [6.081, 4.026, 13.543], [4.215, 5.97, 13.498], [2.3, 7.89, 13.498], [-0.381, 1.541, 11.438], [2.287, 2.201, 11.438], [0.381, 4.182, 11.438], [-1.525, 6.162, 11.438], [-3.431, 8.143, 11.438], [4.956, 2.861, 11.438], [3.05, 4.842, 11.438], [1.144, 6.822, 11.438], [4.193, 0.22, 11.438], [7.624, 3.521, 11.438], [5.718, 5.502, 11.438], [3.812, 7.483, 11.438], [6.862, 0.88, 11.438], [0.0, 0.0, 9.102], [2.668, 0.66, 9.102], [0.762, 2.641, 9.102], [-1.144, 4.622, 9.102], [-3.05, 6.602, 9.102], [5.337, 1.32, 9.102], [3.431, 3.301, 9.102], [1.525, 5.282, 9.102], [-0.381, 7.263, 9.102], [8.005, 1.981, 9.102], [6.099, 3.962, 9.102], [4.193, 5.942, 9.102], [2.287, 7.923, 9.102], [-0.381, 1.541, 7.019], [2.287, 2.201, 7.019], [0.381, 4.182, 7.019], [-1.525, 6.162, 7.019], [-3.431, 8.143, 7.019], [4.956, 2.861, 7.019], [3.05, 4.842, 7.019], [1.144, 6.822, 7.019], [4.193, 0.22, 7.019], [7.624, 3.521, 7.019], [5.718, 5.502, 7.019], [3.812, 7.483, 7.019], [6.862, 0.88, 7.019]]}}, {"contact_thickness": "5 planes", "contact_strains": [-0.001, -0.001], "area_A2": 85.07, "weight": 0.5, "values": {"electron_barrier_eV": 0.689, "hole_barrier_eV": 1.116, "work_function_of_slab_underside_eV": 5.04, "vacuum_level_change_on_adding_sheet_eV": -0.593, "rigid_work_of_separation_J_per_m2": 1.356, "spacing_between_outer_planes_A": 2.523}, "largest_force_eV_per_A": 0.007, "structure_from_learned_potential": {"cell_A": [[9.911, 0.0, 0.0], [-4.955, 8.583, 0.0], [0.0, 0.0, 28.722]], "symbols": ["Mo", "Se", "Se", "Mo", "Se", "Se", "Mo", "Se", "Se", "Mo", "Se", "Se", "Mo", "Se", "Se", "Mo", "Se", "Se", "Mo", "Se", "Se", "Mo", "Se", "Se", "Mo", "Se", "Se", "Re", "Re", "Re", "Re", "Re", "Re", "Re", "Re", "Re", "Re", "Re", "Re", "Re", "Re", "Re", "Re", "Re", "Re", "Re", "Re", "Re", "Re", "Re", "Re", "Re", "Re", "Re", "Re", "Re", "Re", "Re", "Re", "Re", "Re", "Re", "Re", "Re", "Re", "Re", "Re", "Re", "Re", "Re", "Re", "Re", "Re", "Re", "Re", "Re", "Re", "Re", "Re", "Re", "Re", "Re", "Re", "Re", "Re", "Re", "Re", "Re", "Re", "Re", "Re", "Re"], "positions_A": [[8.03, 0.082, 20.036], [7.998, 1.972, 21.722], [8.0, 1.975, 18.39], [6.343, 2.892, 20.037], [6.3, 4.841, 21.645], [6.314, 4.763, 18.319], [4.685, 5.796, 19.945], [4.743, 7.69, 21.64], [4.73, 7.793, 18.324], [11.335, 0.107, 19.99], [11.332, 2.008, 21.644], [11.26, 2.039, 18.32], [9.622, 2.947, 20.039], [9.63, 4.878, 21.644], [9.551, 4.815, 18.327], [7.947, 5.793, 19.992], [7.998, 7.694, 21.64], [8.0, 7.695, 18.221], [14.624, 0.018, 19.989], [14.579, 1.932, 21.642], [14.674, 1.897, 18.324], [12.968, 2.932, 19.946], [12.955, 4.834, 21.588], [12.957, 4.835, 18.144], [11.3, 5.774, 19.945], [11.318, 7.651, 21.642], [11.382, 7.702, 18.317], [-0.049, -0.053, 15.819], [2.669, 0.641, 15.765], [0.798, 2.568, 15.813], [-1.077, 4.602, 15.819], [-3.037, 6.611, 15.766], [5.316, 1.385, 15.82], [3.447, 3.308, 15.761], [1.522, 5.258, 15.76], [-0.4, 7.266, 15.766], [8.003, 1.978, 15.848], [6.14, 4.028, 15.813], [4.174, 5.95, 15.762], [2.207, 7.922, 15.812], [-0.381, 1.541, 13.663], [2.287, 2.201, 13.663], [0.381, 4.182, 13.663], [-1.525, 6.162, 13.663], [-3.431, 8.143, 13.663], [4.956, 2.861, 13.663], [3.05, 4.842, 13.663], [1.144, 6.822, 13.663], [4.193, 0.22, 13.663], [7.624, 3.521, 13.663], [5.718, 5.502, 13.663], [3.812, 7.483, 13.663], [6.862, 0.88, 13.663], [0.0, 0.0, 11.395], [2.668, 0.66, 11.395], [0.762, 2.641, 11.395], [-1.144, 4.622, 11.395], [-3.05, 6.602, 11.395], [5.337, 1.32, 11.395], [3.431, 3.301, 11.395], [1.525, 5.282, 11.395], [-0.381, 7.263, 11.395], [8.005, 1.981, 11.395], [6.099, 3.962, 11.395], [4.193, 5.942, 11.395], [2.287, 7.923, 11.395], [-0.381, 1.541, 9.125], [2.287, 2.201, 9.125], [0.381, 4.182, 9.125], [-1.525, 6.162, 9.125], [-3.431, 8.143, 9.125], [4.956, 2.861, 9.125], [3.05, 4.842, 9.125], [1.144, 6.822, 9.125], [4.193, 0.22, 9.125], [7.624, 3.521, 9.125], [5.718, 5.502, 9.125], [3.812, 7.483, 9.125], [6.862, 0.88, 9.125], [0.0, 0.0, 7.0], [2.668, 0.66, 7.0], [0.762, 2.641, 7.0], [-1.144, 4.622, 7.0], [-3.05, 6.602, 7.0], [5.337, 1.32, 7.0], [3.431, 3.301, 7.0], [1.525, 5.282, 7.0], [-0.381, 7.263, 7.0], [8.005, 1.981, 7.0], [6.099, 3.962, 7.0], [4.193, 5.942, 7.0], [2.287, 7.923, 7.0]]}, "structure_after_dft": {"cell_A": [[9.911, 0.0, 0.0], [-4.955, 8.583, 0.0], [0.0, 0.0, 28.722]], "symbols": ["Mo", "Se", "Se", "Mo", "Se", "Se", "Mo", "Se", "Se", "Mo", "Se", "Se", "Mo", "Se", "Se", "Mo", "Se", "Se", "Mo", "Se", "Se", "Mo", "Se", "Se", "Mo", "Se", "Se", "Re", "Re", "Re", "Re", "Re", "Re", "Re", "Re", "Re", "Re", "Re", "Re", "Re", "Re", "Re", "Re", "Re", "Re", "Re", "Re", "Re", "Re", "Re", "Re", "Re", "Re", "Re", "Re", "Re", "Re", "Re", "Re", "Re", "Re", "Re", "Re", "Re", "Re", "Re", "Re", "Re", "Re", "Re", "Re", "Re", "Re", "Re", "Re", "Re", "Re", "Re", "Re", "Re", "Re", "Re", "Re", "Re", "Re", "Re", "Re", "Re", "Re", "Re", "Re", "Re"], "positions_A": [[8.034, 0.091, 20.039], [8.0, 1.975, 21.721], [8.0, 1.976, 18.376], [6.351, 2.887, 20.04], [6.303, 4.849, 21.63], [6.323, 4.75, 18.313], [4.689, 5.81, 19.927], [4.747, 7.693, 21.634], [4.729, 7.811, 18.31], [11.337, 0.101, 19.984], [11.337, 2.006, 21.631], [11.243, 2.041, 18.313], [9.615, 2.947, 20.04], [9.63, 4.882, 21.635], [9.537, 4.808, 18.312], [7.954, 5.802, 19.984], [8.0, 7.697, 21.641], [7.998, 7.696, 18.219], [14.618, 0.021, 19.983], [14.578, 1.932, 21.635], [14.689, 1.89, 18.311], [12.976, 2.924, 19.929], [12.955, 4.836, 21.567], [12.955, 4.834, 18.21], [11.289, 5.774, 19.928], [11.314, 7.653, 21.63], [11.39, 7.718, 18.312], [-0.054, -0.056, 15.799], [2.684, 0.642, 15.744], [0.818, 2.562, 15.803], [-1.069, 4.603, 15.8], [-3.041, 6.626, 15.745], [5.314, 1.394, 15.8], [3.458, 3.336, 15.739], [1.541, 5.241, 15.739], [-0.405, 7.257, 15.745], [8.004, 1.98, 15.81], [6.139, 4.049, 15.803], [4.151, 5.949, 15.738], [2.191, 7.913, 15.803], [-0.381, 1.541, 13.656], [2.287, 2.201, 13.656], [0.381, 4.182, 13.656], [-1.525, 6.162, 13.656], [-3.431, 8.143, 13.656], [4.956, 2.861, 13.656], [3.05, 4.842, 13.656], [1.144, 6.822, 13.656], [4.193, 0.22, 13.656], [7.624, 3.521, 13.656], [5.718, 5.502, 13.656], [3.812, 7.483, 13.656], [6.862, 0.88, 13.656], [0.0, 0.0, 11.389], [2.668, 0.66, 11.389], [0.762, 2.641, 11.389], [-1.144, 4.622, 11.389], [-3.05, 6.602, 11.389], [5.337, 1.32, 11.389], [3.431, 3.301, 11.389], [1.525, 5.282, 11.389], [-0.381, 7.263, 11.389], [8.005, 1.981, 11.389], [6.099, 3.962, 11.389], [4.193, 5.942, 11.389], [2.287, 7.923, 11.389], [-0.381, 1.541, 9.132], [2.287, 2.201, 9.132], [0.381, 4.182, 9.132], [-1.525, 6.162, 9.132], [-3.431, 8.143, 9.132], [4.956, 2.861, 9.132], [3.05, 4.842, 9.132], [1.144, 6.822, 9.132], [4.193, 0.22, 9.132], [7.624, 3.521, 9.132], [5.718, 5.502, 9.132], [3.812, 7.483, 9.132], [6.862, 0.88, 9.132], [0.0, 0.0, 7.014], [2.668, 0.66, 7.014], [0.762, 2.641, 7.014], [-1.144, 4.622, 7.014], [-3.05, 6.602, 7.014], [5.337, 1.32, 7.014], [3.431, 3.301, 7.014], [1.525, 5.282, 7.014], [-0.381, 7.263, 7.014], [8.005, 1.981, 7.014], [6.099, 3.962, 7.014], [4.193, 5.942, 7.014], [2.287, 7.923, 7.014]]}}], "notes_on_the_results": {"notes": ["the sheet is chemically bound, by over 1 J/m², so mixed states may lie in its gap, and the barriers only say where the free sheet's edges would lie"]}, "run_times": ["starting structure from the learned potential PET-MAD, 2 runs (79 to 92 atoms): 43 to 46 s each on 16 vCPUs (Intel Xeon).", "r²SCAN+rVV10 relaxation in our DFT code, 2 runs (79 to 92 atoms): 539 to 707 s each on 16 vCPUs (AMD EPYC).", "r²SCAN+rVV10 single point in our DFT code, 2 runs (79 to 92 atoms): 159 to 178 s each on 60 vCPUs (AMD EPYC).", "r²SCAN+rVV10 single points on the whole and its two parts in our DFT code, 2 runs (79 to 92 atoms): 133 to 161 s each on 16 vCPUs (AMD EPYC)."]}